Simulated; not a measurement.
{"formula": "NbNiTeSe", "space_group": "Pmna", "property": "relaxed structure and formation energy", "method": {"name": "r²SCAN+rVV10", "program": "dft", "known_error": "On layered crystals in our tests, it missed measured formation enthalpies by 0.08 eV per atom and volumes by 1.9% on average. Its competing phases and elements may have used any of our builds. Put on one zero, their energies agreed within 0.13 meV per atom in nine of ten, but about one magnetic run in fifty ended in another state."}, "notes": ["A learned potential took the relaxation's first steps, and DFT finished it. No distortion of lower symmetry was looked for, except any that an order of spins or orbitals brings, so the crystal may be unstable against one.", "The values with spin–orbit coupling rest on a further run, with no atom moved. All the others leave it out.", "The hull is built from a list of measured and predicted phases of these elements, in the same method. Most of those were relaxed by a learned potential and then loosely by DFT, which in a few left the potential's cell as it was.", "In our tests the cohesive energies of 22 transition metals missed by 0.4 eV per atom on average, and a compound carries its elements' errors in proportion.", "The states at the Fermi level are averaged over about 0.1 eV.", "Our list of phases has no other structure of this formula, so none was compared."], "values": {"formation_energy_eV_per_atom": -0.613, "energy_above_hull_meV_per_atom": 38, "cohesive_energy_eV_per_atom": 4.84, "band_gap_eV": 0.0, "states_at_fermi_level_per_eV_per_atom": 0.42, "unenhanced_sommerfeld_coefficient_mJ_per_K2_per_mol_of_atoms": 0.99, "density_g_per_cm3": 7.07, "volume_Å3_per_atom": 21.03, "magnetic_order": "none", "formation_energy_with_spin_orbit_eV_per_atom": -0.609, "band_gap_with_spin_orbit_eV": 0.0, "states_at_fermi_level_with_spin_orbit_per_eV_per_atom": 0.43, "dimensions_of_bonding": 2, "is_polar": false, "nearest_neighbours_Å": {"Ni–Se": 2.4, "Ni–Te": 2.58, "Nb–Se": 2.62}, "neighbours": {"Ni": "2 Se at 2.40 Å, 1 Ni at 2.48 Å, 2 Te at 2.58 and 2.59 Å and 4 Nb (2 at 2.64 and 2 at 2.85 Å) [NiSe₂Te₂ tetrahedron, angles 96 to 123°]", "Nb": "2 Se at 2.62 Å, 4 Ni (2 at 2.64 and 2 at 2.85 Å), 4 Te (2 at 2.78 and 2 at 3.25 Å) and 3 Nb (1 at 3.17 and 2 at 3.20 Å) [NbSe₂Te₄ octahedron, uneven bonds, angles 77 to 110°]", "Te": "2 Ni at 2.58 and 2.59 Å and 4 Nb (2 at 2.78 and 2 at 3.25 Å)", "Se": "2 Ni at 2.40 Å and 2 Nb at 2.62 Å"}, "lowest_mixture_of_other_formulas": [{"formula": "NbNi2Te3", "space_group": "P2_1/m", "share_of_atoms": 0.5, "formation_energy_eV_per_atom": -0.421, "structure_is_by_analogy": true}, {"formula": "Nb5Se8", "space_group": "P6_3/mmc", "share_of_atoms": 0.237, "formation_energy_eV_per_atom": -1.054, "structure_is_by_analogy": true}, {"formula": "NiNb4Se8", "space_group": "P6_3/mmc", "share_of_atoms": 0.169, "formation_energy_eV_per_atom": -0.969, "structure_is_from": "the Materials Project"}, {"formula": "NbNi3", "space_group": "Pmmn", "share_of_atoms": 0.094, "formation_energy_eV_per_atom": -0.284, "structure_is_from": "the Materials Project"}], "energy_above_that_mixture_meV_per_atom": 38}, "structure": {"cell": {"a": 7.826, "b": 6.899, "c": 6.231}, "sites": [["Ni", "4h", 0, 0.1234, 0.1449], ["Nb", "4e", 0.2973, 0, 0], ["Te", "4h", 0, 0.2406, 0.7522], ["Se", "4g", 0.25, 0.3009, 0.25]], "relaxed_in": "r²SCAN+rVV10", "before_relaxation": {"source": "a calculated one, made by putting other elements into a structure from the Materials Project or the Crystallography Open Database and relaxing it with the learned potential PET-OMat", "space_group": "Pmna", "cell": {"a": 7.849, "b": 7.226, "c": 6.32}, "sites": [["Ni", "4h", 0, 0.1192, 0.1459], ["Nb", "4e", 0.2976, 0, 0], ["Te", "4h", 0, 0.231, 0.752], ["Se", "4g", 0.25, 0.291, 0.25]]}}, "notes_on_the_results": {"notes": ["Through its 2 Te and 2 Se, Ni shares faces with 2 Nb, edges with 1 Ni and 2 Nb, and corners with 2 Ni (Ni–Se–Ni 119°) and 2 Nb. Through its 4 Te and 2 Se, Nb shares faces with 2 Ni and 2 Nb, edges with 2 Ni and 2 Nb, and corners with 2 Ni and 4 Nb (Nb–Te–Nb 112°).", "The strongest bonds, judged by their lengths, form layers, and the shortest contact between those is Te–Se at 3.72 Å.", "The formation energy is relative to ferromagnetic fcc Ni, bcc Nb, trigonal Te and trigonal Se.", "No lower state came from starting with parallel or opposed spins."]}, "run_times": {"relaxation_and_ground_state": ["The learned potential PET-OMat, first guess at the structure, which DFT may not use (16 atoms): 10 s on 4 vCPUs (AMD EPYC).", "r²SCAN+rVV10 single point, 2 runs (16 atoms): 25 s (36 k-points, spin-polarised) and 49 s (96 k-points, light settings) on 4 vCPUs (Intel Xeon).", "r²SCAN+rVV10 single point, 14 runs (light settings): from 7 s (16 atoms, 128 k-points) to 47 s (32 atoms, 4×4×4 k-mesh, spin-polarised) on 16 vCPUs, summing to 4.7 min.", "r²SCAN+rVV10 relaxation, 2 runs (16 atoms): 16 s (120 k-points, 8 steps) and 30 s (256 k-points, 5 steps) on 16 vCPUs (AMD EPYC).", "r²SCAN+rVV10 single point with band energies (16 atoms, 150 k-points, bands at 142 k-points): 25 s on 16 vCPUs (AMD EPYC).", "r²SCAN+rVV10 single point with density of states (16 atoms, 64 k-points, 512-point k-mesh for the density of states): 16 s on 16 vCPUs (AMD EPYC).", "r²SCAN+rVV10+SOC single point with density of states (16 atoms, 64 k-points, 512-point k-mesh for the density of states): 56 s on 16 vCPUs (AMD EPYC).", "Together these used 2.0 vCPU-hours."]}}